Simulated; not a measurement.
{"series": "A free film of polar orthorhombic (Pca2₁) Hf0.5Zr0.5O2 with (110) faces, 8 layers of cations thick, at its crystal's own lattice, with n × (O replaced by NH) on each face of the cell", "what_changes": "the number n", "about": "These values are gathered from the members' own records, and the series may have further members that aren't given here. A pair of members is compared in the methods that have both. The methods disagree on it if two put it in opposite orders, each by more than any stated margin, and it's otherwise too close to tell if one is within that margin. Signs are counted likewise. A percentage is null where the mean size is within the margin. Agreement between methods doesn't show that they're right.", "quantities": [{"quantity": "the mean surface energy of its two faces, against free NH3 and H2O at 0 K, in J/m²", "methods_and_checks": ["Single points, in VASP unless another code is named, on r²SCAN+rVV10 structures that the learned potential PET-MAD searched, at 0 K with static nuclei. One-shot HSE06 is HSE06's energy and levels on r²SCAN+rVV10's orbitals, without self-consistency. It hasn't been checked against measurements. A search with twice the effort, from another seed, found a lower form, by over 0.02 J/m², in 3 of 34 films with an ending or moved ions that keep their phase. The largest gain was 0.09 J/m², or 8% of their mean surface energy. The records give the forms so found, but a film with no such start may have missed as much."], "members": [{"member": "n = 1", "r²SCAN+rVV10": 2.465, "r²SCAN": 2.24, "PBEsol": 2.058, "LDA": 2.243, "one-shot HSE06": 2.07, "HSE06": 2.067}, {"member": "n = 3", "r²SCAN+rVV10": 3.265, "r²SCAN": 3.052, "PBEsol": 2.786, "LDA": 3.03, "one-shot HSE06": 2.804, "HSE06": 2.8}], "agreement": {"margin": 0.02, "all methods": {"on_each_member's_sign": {"agree": 2, "disagree": 0}, "on_each_pair's_order": {"agree": 1, "disagree": 0}}, "r²SCAN against r²SCAN+rVV10": {"on_each_member's_sign": {"agree": 2, "disagree": 0}, "on_each_pair's_order": {"agree": 1, "disagree": 0}, "mean_difference": -0.219, "mean_absolute_difference_as_percent_of_the_mean_size": 7.6, "mean_absolute_difference_in_changes_between_members_as_percent_of_their_mean_size": 1.5}, "PBEsol against r²SCAN+rVV10": {"on_each_member's_sign": {"agree": 2, "disagree": 0}, "on_each_pair's_order": {"agree": 1, "disagree": 0}, "mean_difference": -0.443, "mean_absolute_difference_as_percent_of_the_mean_size": 15.5, "mean_absolute_difference_in_changes_between_members_as_percent_of_their_mean_size": 9.0}, "LDA against r²SCAN+rVV10": {"on_each_member's_sign": {"agree": 2, "disagree": 0}, "on_each_pair's_order": {"agree": 1, "disagree": 0}, "mean_difference": -0.229, "mean_absolute_difference_as_percent_of_the_mean_size": 8.0, "mean_absolute_difference_in_changes_between_members_as_percent_of_their_mean_size": 1.6}, "one-shot HSE06 against r²SCAN+rVV10": {"on_each_member's_sign": {"agree": 2, "disagree": 0}, "on_each_pair's_order": {"agree": 1, "disagree": 0}, "mean_difference": -0.428, "mean_absolute_difference_as_percent_of_the_mean_size": 14.9, "mean_absolute_difference_in_changes_between_members_as_percent_of_their_mean_size": 8.3}, "HSE06 against r²SCAN+rVV10": {"on_each_member's_sign": {"agree": 2, "disagree": 0}, "on_each_pair's_order": {"agree": 1, "disagree": 0}, "mean_difference": -0.431, "mean_absolute_difference_as_percent_of_the_mean_size": 15.1, "mean_absolute_difference_in_changes_between_members_as_percent_of_their_mean_size": 8.4}}}, {"quantity": "the film's energy over the compound's usual crystal, against free NH3 and H2O at 0 K, in meV per cation", "methods_and_checks": ["Single points, in VASP unless another code is named, on r²SCAN+rVV10 structures that the learned potential PET-MAD searched, at 0 K with static nuclei. One-shot HSE06 is HSE06's energy and levels on r²SCAN+rVV10's orbitals, without self-consistency. It hasn't been checked against measurements. A search with twice the effort, from another seed, found a lower form, by over 0.02 J/m², in 3 of 34 films with an ending or moved ions that keep their phase. The largest gain was 0.09 J/m², or 8% of their mean surface energy. The records give the forms so found, but a film with no such start may have missed as much."], "members": [{"member": "n = 1", "r²SCAN+rVV10": 747.4, "r²SCAN": 698.6, "PBEsol": 646.8, "LDA": 688.1, "one-shot HSE06": 661.1, "HSE06": 660.8}, {"member": "n = 3", "r²SCAN+rVV10": 977.1, "r²SCAN": 932.0, "PBEsol": 856.1, "LDA": 914.2, "one-shot HSE06": 872.1, "HSE06": 871.3}], "agreement": {"margin": 3.0, "all methods": {"on_each_member's_sign": {"agree": 2, "disagree": 0}, "on_each_pair's_order": {"agree": 1, "disagree": 0}}, "r²SCAN against r²SCAN+rVV10": {"on_each_member's_sign": {"agree": 2, "disagree": 0}, "on_each_pair's_order": {"agree": 1, "disagree": 0}, "mean_difference": -46.9, "mean_absolute_difference_as_percent_of_the_mean_size": 5.4, "mean_absolute_difference_in_changes_between_members_as_percent_of_their_mean_size": 1.6}, "PBEsol against r²SCAN+rVV10": {"on_each_member's_sign": {"agree": 2, "disagree": 0}, "on_each_pair's_order": {"agree": 1, "disagree": 0}, "mean_difference": -111.0, "mean_absolute_difference_as_percent_of_the_mean_size": 12.9, "mean_absolute_difference_in_changes_between_members_as_percent_of_their_mean_size": 8.9}, "LDA against r²SCAN+rVV10": {"on_each_member's_sign": {"agree": 2, "disagree": 0}, "on_each_pair's_order": {"agree": 1, "disagree": 0}, "mean_difference": -61.1, "mean_absolute_difference_as_percent_of_the_mean_size": 7.1, "mean_absolute_difference_in_changes_between_members_as_percent_of_their_mean_size": 1.6}, "one-shot HSE06 against r²SCAN+rVV10": {"on_each_member's_sign": {"agree": 2, "disagree": 0}, "on_each_pair's_order": {"agree": 1, "disagree": 0}, "mean_difference": -95.6, "mean_absolute_difference_as_percent_of_the_mean_size": 11.1, "mean_absolute_difference_in_changes_between_members_as_percent_of_their_mean_size": 8.1}, "HSE06 against r²SCAN+rVV10": {"on_each_member's_sign": {"agree": 2, "disagree": 0}, "on_each_pair's_order": {"agree": 1, "disagree": 0}, "mean_difference": -96.2, "mean_absolute_difference_as_percent_of_the_mean_size": 11.2, "mean_absolute_difference_in_changes_between_members_as_percent_of_their_mean_size": 8.4}}}, {"quantity": "the film's gap, in eV", "methods_and_checks": ["Single points, in VASP unless another code is named, on r²SCAN+rVV10 structures that the learned potential PET-MAD searched, at 0 K with static nuclei. One-shot HSE06 is HSE06's energy and levels on r²SCAN+rVV10's orbitals, without self-consistency. The crystals' ionisation energies in HSE06, one-shot or self-consistent, against 9 from photoemission on oxides and GaN: 7% off on average (our mark is 10%), and 3 are too large in size; the changes between them are 71% off (mark 50%), and 24 of 27 go the right way. This missed our marks. A search with twice the effort, from another seed, found a lower form, by over 0.02 J/m², in 3 of 34 films with an ending or moved ions that keep their phase. The largest gain was 0.09 J/m², or 8% of their mean surface energy. The records give the forms so found, but a film with no such start may have missed as much. With hydrogen on the faces, the levels depend on which of several nearly tied arrangements is lowest. In 33 of our first 94 watered films with several forms, those within 0.1 eV of each other differed by over 0.5 eV in the vacuum's step, and by up to 1.9 eV, or 30% of an ionisation energy. One-shot gaps are wider than self-consistent ones by 10% in TiO2, 32% in CeO2, and within 5% of them in our other compounds that had both."], "members": [{"member": "n = 1", "r²SCAN+rVV10": 3.85, "one-shot HSE06": 4.9, "HSE06": 4.78}, {"member": "n = 3", "r²SCAN+rVV10": 3.53, "one-shot HSE06": 4.31, "HSE06": 4.17}], "agreement": {"margin": 0.05, "all methods": {"on_each_member's_sign": {"agree": 2, "disagree": 0}, "on_each_pair's_order": {"agree": 1, "disagree": 0}}, "one-shot HSE06 against r²SCAN+rVV10": {"on_each_member's_sign": {"agree": 2, "disagree": 0}, "on_each_pair's_order": {"agree": 1, "disagree": 0}, "mean_difference": 0.915, "mean_absolute_difference_as_percent_of_the_mean_size": 24.8, "mean_absolute_difference_in_changes_between_members_as_percent_of_their_mean_size": 84.4}, "HSE06 against r²SCAN+rVV10": {"on_each_member's_sign": {"agree": 2, "disagree": 0}, "on_each_pair's_order": {"agree": 1, "disagree": 0}, "mean_difference": 0.785, "mean_absolute_difference_as_percent_of_the_mean_size": 21.3, "mean_absolute_difference_in_changes_between_members_as_percent_of_their_mean_size": 90.6}}}, {"quantity": "the crystal's ionisation energy through the film's faces, as their mean, in eV", "methods_and_checks": ["Single points, in VASP unless another code is named, on r²SCAN+rVV10 structures that the learned potential PET-MAD searched, at 0 K with static nuclei. One-shot HSE06 is HSE06's energy and levels on r²SCAN+rVV10's orbitals, without self-consistency. The crystals' ionisation energies in HSE06, one-shot or self-consistent, against 9 from photoemission on oxides and GaN: 7% off on average (our mark is 10%), and 3 are too large in size; the changes between them are 71% off (mark 50%), and 24 of 27 go the right way. This missed our marks. A search with twice the effort, from another seed, found a lower form, by over 0.02 J/m², in 3 of 34 films with an ending or moved ions that keep their phase. The largest gain was 0.09 J/m², or 8% of their mean surface energy. The records give the forms so found, but a film with no such start may have missed as much. With hydrogen on the faces, the levels depend on which of several nearly tied arrangements is lowest. In 33 of our first 94 watered films with several forms, those within 0.1 eV of each other differed by over 0.5 eV in the vacuum's step, and by up to 1.9 eV, or 30% of an ionisation energy. One-shot gaps are wider than self-consistent ones by 10% in TiO2, 32% in CeO2, and within 5% of them in our other compounds that had both."], "members": [{"member": "n = 1", "r²SCAN+rVV10": 6.04, "one-shot HSE06": 6.8, "HSE06": 6.71}, {"member": "n = 3", "r²SCAN+rVV10": 5.42, "one-shot HSE06": 6.18, "HSE06": 6.06}], "agreement": {"margin": 0.05, "all methods": {"on_each_member's_sign": {"agree": 2, "disagree": 0}, "on_each_pair's_order": {"agree": 1, "disagree": 0}}, "one-shot HSE06 against r²SCAN+rVV10": {"on_each_member's_sign": {"agree": 2, "disagree": 0}, "on_each_pair's_order": {"agree": 1, "disagree": 0}, "mean_difference": 0.76, "mean_absolute_difference_as_percent_of_the_mean_size": 13.3, "mean_absolute_difference_in_changes_between_members_as_percent_of_their_mean_size": 0.0}, "HSE06 against r²SCAN+rVV10": {"on_each_member's_sign": {"agree": 2, "disagree": 0}, "on_each_pair's_order": {"agree": 1, "disagree": 0}, "mean_difference": 0.655, "mean_absolute_difference_as_percent_of_the_mean_size": 11.4, "mean_absolute_difference_in_changes_between_members_as_percent_of_their_mean_size": 4.8}}}, {"quantity": "the energy of the change from the bare film, against free NH3 and H2O at 0 K, in eV for each (O replaced by NH)", "methods_and_checks": ["Single points, in VASP unless another code is named, on r²SCAN+rVV10 structures that the learned potential PET-MAD searched, at 0 K with static nuclei. One-shot HSE06 is HSE06's energy and levels on r²SCAN+rVV10's orbitals, without self-consistency. It hasn't been checked against measurements. A search with twice the effort, from another seed, found a lower form, by over 0.02 J/m², in 3 of 34 films with an ending or moved ions that keep their phase. The largest gain was 0.09 J/m², or 8% of their mean surface energy. The records give the forms so found, but a film with no such start may have missed as much."], "members": [{"member": "n = 1", "r²SCAN+rVV10": 1.155, "r²SCAN": 1.189, "PBEsol": 1.072, "LDA": 1.054, "one-shot HSE06": 1.097, "HSE06": 1.098}, {"member": "n = 3", "r²SCAN+rVV10": 0.997, "r²SCAN": 1.019, "PBEsol": 0.916, "LDA": 0.954, "one-shot HSE06": 0.928, "HSE06": 0.927}], "agreement": {"margin": 0.03, "all methods": {"on_each_member's_sign": {"agree": 2, "disagree": 0}, "on_each_pair's_order": {"agree": 1, "disagree": 0}}, "r²SCAN against r²SCAN+rVV10": {"on_each_member's_sign": {"agree": 2, "disagree": 0}, "on_each_pair's_order": {"agree": 1, "disagree": 0}, "mean_difference": 0.028, "mean_absolute_difference_as_percent_of_the_mean_size": 2.6, "mean_absolute_difference_in_changes_between_members_as_percent_of_their_mean_size": 7.6}, "PBEsol against r²SCAN+rVV10": {"on_each_member's_sign": {"agree": 2, "disagree": 0}, "on_each_pair's_order": {"agree": 1, "disagree": 0}, "mean_difference": -0.082, "mean_absolute_difference_as_percent_of_the_mean_size": 7.6, "mean_absolute_difference_in_changes_between_members_as_percent_of_their_mean_size": 1.3}, "LDA against r²SCAN+rVV10": {"on_each_member's_sign": {"agree": 2, "disagree": 0}, "on_each_pair's_order": {"agree": 1, "disagree": 0}, "mean_difference": -0.072, "mean_absolute_difference_as_percent_of_the_mean_size": 6.7, "mean_absolute_difference_in_changes_between_members_as_percent_of_their_mean_size": 36.7}, "one-shot HSE06 against r²SCAN+rVV10": {"on_each_member's_sign": {"agree": 2, "disagree": 0}, "on_each_pair's_order": {"agree": 1, "disagree": 0}, "mean_difference": -0.0635, "mean_absolute_difference_as_percent_of_the_mean_size": 5.9, "mean_absolute_difference_in_changes_between_members_as_percent_of_their_mean_size": 7.0}, "HSE06 against r²SCAN+rVV10": {"on_each_member's_sign": {"agree": 2, "disagree": 0}, "on_each_pair's_order": {"agree": 1, "disagree": 0}, "mean_difference": -0.0635, "mean_absolute_difference_as_percent_of_the_mean_size": 5.9, "mean_absolute_difference_in_changes_between_members_as_percent_of_their_mean_size": 8.2}}}, {"quantity": "the mean surface stress, in N/m", "methods_and_checks": ["Single points, in VASP unless another code is named, on r²SCAN+rVV10 structures that the learned potential PET-MAD searched, at 0 K with static nuclei. One-shot HSE06 is HSE06's energy and levels on r²SCAN+rVV10's orbitals, without self-consistency. It hasn't been checked against measurements. A search with twice the effort, from another seed, found a lower form, by over 0.02 J/m², in 3 of 34 films with an ending or moved ions that keep their phase. The largest gain was 0.09 J/m², or 8% of their mean surface energy. The records give the forms so found, but a film with no such start may have missed as much."], "members": [{"member": "n = 1", "r²SCAN+rVV10": -1.26}, {"member": "n = 3", "r²SCAN+rVV10": 1.37}]}, {"quantity": "the polar shift in the film's middle, as a percentage of the crystal's", "methods_and_checks": ["Single points, in VASP unless another code is named, on r²SCAN+rVV10 structures that the learned potential PET-MAD searched, at 0 K with static nuclei. One-shot HSE06 is HSE06's energy and levels on r²SCAN+rVV10's orbitals, without self-consistency. It hasn't been checked against measurements. A search with twice the effort, from another seed, found a lower form, by over 0.02 J/m², in 3 of 34 films with an ending or moved ions that keep their phase. The largest gain was 0.09 J/m², or 8% of their mean surface energy. The records give the forms so found, but a film with no such start may have missed as much. With hydrogen on the faces, the levels depend on which of several nearly tied arrangements is lowest. In 33 of our first 94 watered films with several forms, those within 0.1 eV of each other differed by over 0.5 eV in the vacuum's step, and by up to 1.9 eV, or 30% of an ionisation energy."], "members": [{"member": "n = 1", "r²SCAN+rVV10": 99.0}, {"member": "n = 3", "r²SCAN+rVV10": 78.0}]}]}